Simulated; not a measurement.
{"formula": "FeRhNbO6", "space_group": "P4_2nm", "property": "refractive index and optical absorption", "method": {"name": "r²SCAN+U by independent particles, moved to HSE06's gap, without excitons, local fields, phonons or spin–orbit coupling", "program": "dft", "known_error": "We have no test on magnets, and in our tests on 54 other crystals with direct gaps over 1.2 eV, it missed the refractive index measured below the gap by 3% on average."}, "notes": ["The onsets share the error of HSE06's gap. In our tests on 44 magnetic insulators of 3d metals, HSE06 missed the measured gap, mostly an edge of absorption, by 0.7 eV on average, and was usually too wide.", "The remaining notes are on the crystal's structure and ground state.", "r²SCAN+U can choose the wrong magnetic order, or give one to a crystal that really has none."], "caution": "Some of these results are doubtful; see the notes after them.", "structure": {"cell": {"a": 4.637, "c": 9.157}, "sites": [["Fe", "2a", 0, 0, 0], ["Rh", "2a", 0, 0, 0.3327], ["Nb", "2a", 0, 0, 0.6627], ["O", "4c", 0.1971, 0.1971, 0.1688], ["O", "4c", 0.1974, 0.1974, 0.502], ["O", "4c", 0.201, 0.201, 0.8291]], "relaxed_in": "r²SCAN+U (U = 2.5 eV on Fe)", "starting_structure": "a calculated one from the Alexandria database"}, "values": {"refractive_index_at_long_wavelengths": 2.95, "electronic_permittivity": 8.7, "refractive_index_at_589_nm": 3.51, "refractive_index_at_589_nm_by_polarisation": {"across c": 3.57, "along c": 3.38}, "birefringence_at_long_wavelengths": 0.028, "birefringence_at_589_nm": 0.197, "abbe_number": null, "onset_of_direct_absorption_at_1_per_μm_eV": 1.55, "onset_above_band_gap_eV": 0.2, "onset_of_direct_absorption_at_10_per_μm_eV": 1.59, "direct_absorption_at_589_nm_per_μm": 29, "efficiency_of_an_ideal_solar_cell_0.5_μm_thick_by_direct_absorption_percent": 26.3}, "ground_state": {"method": "r²SCAN+U", "program": "dft", "energy_above_hull_meV_per_atom": 88, "magnetic_order": "antiferromagnetic", "kind_of_order_is_decided_in_this_method": false}, "notes_on_the_results": {"notes": ["Every transition is moved up by 1.29 eV, which makes the least direct gap 1.55 eV, as in HSE06. The band gap in HSE06 is 1.35 eV, and without phonons nothing is absorbed between the two.", "The transition across r²SCAN+U's least direct gap is forbidden or nearly so: its Kane energy 2|p|²/m is under 0.01 eV. No transition at that point up to 3.0 eV higher has a mean Kane energy of 1 eV. But absorption is strong just above that gap, so the transition across the least direct gap doesn't describe the edge.", "Up to 9 eV, the mean ε₂, smoothed, has peaks of 7.6 at 1.7 eV, 8.3 at 2.2 eV, 6.1 at 3.4 eV and 7.8 at 6.2 eV.", "Light of 589 nm lies above the direct gap, so the index there is the real part of a complex one, which we haven't tested and which can change fast with the wavelength. The mean index doesn't rise from 656 nm to 486, where it is 3.15 and 2.09, so it has no Abbe number.", "Sunlight (AM1.5G) offers 34.7 mA/cm² above the band gap of 1.35 eV, of which a film 500 nm thick on a mirror, with no reflection at its front, absorbs 27.3 by direct transitions. With only the radiative loss of a perfect absorber with that gap, a film's efficiency would be 26.3%. That is as uncertain as the absorption near the edge.", "The shift exceeds the gap that it corrects, so the strength of the absorption near the edge is uncertain. Where that absorption is strong, the index is uncertain too, even at long wavelengths. In a magnet one shift for all transitions is crude, and those within an ion's own shell, which colour many such crystals, are missing.", "HSE06 can hold up moments and open a false gap in a compound of a 4d or 5d metal that is really a metal, as many ruthenates and molybdates are.", "The remaining notes are on the crystal's structure and ground state.", "The magnetic order is undecided, since the lowest states are too close to rank with confidence.", "The crystal has moments on Rh, which has no U, and in our tests on such compounds so narrow a gap in r²SCAN+U was typically a seventh of HSE06's.", "The ground state leaves out spin–orbit coupling, which is strong on Rh, and can change or remove the moments, and with them the order and any gap."]}, "run_times": {"this_property": ["HSE06 single point with band energies (36 atoms, 32 k-points, bands at 4 k-points, spin-polarised): 2.2 min on 32 vCPUs (AMD EPYC).", "r²SCAN+U single point with independent-particle optics, 2 runs (36 atoms, 256 k-points, spin-polarised): 2.0 min (1 k-point for the optics, 101 empty bands) and 54 min (152 empty bands) on 16 vCPUs (AMD EPYC).", "Together these used 16 vCPU-hours."]}}